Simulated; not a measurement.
{"formula": "Rb2MgPu2S6", "space_group": "C2/m", "property": "refractive index and optical absorption", "method": {"name": "r²SCAN+rVV10 by independent particles, moved to HSE06's gap, without excitons, local fields, phonons or spin–orbit coupling", "program": "dft", "known_error": "We have no test on magnets, and in our tests on 54 other crystals with direct gaps over 1.2 eV, it missed the refractive index measured below the gap by 3% on average."}, "notes": ["Spin–orbit coupling, which is left out, splits a partly filled f shell, and may change the gap and this spectrum markedly.", "The onsets share the error of HSE06's gap. We have no test on such magnets, and in our tests on four magnetic dioxides of actinides HSE06 missed the measured gap by 0.3 eV on average.", "The remaining notes are on the crystal's structure and ground state.", "A partly filled 5f shell has several states in r²SCAN, and a calculation can end in one that is up to 0.1 eV per atom above the lowest, with another gap and another ranking of the magnetic orders.", "r²SCAN puts the filled 5f levels of plutonium too high and the empty ones too low, so the real gap may be much wider than r²SCAN's.", "With spin–orbit coupling a gap in r²SCAN+rVV10 is usually too narrow, so it needn't be nearer the real one than the gap without.", "r²SCAN+rVV10 can choose the wrong magnetic order, or give one to a crystal that really has none."], "caution": "Some of these results are doubtful; see the notes after them.", "values": {"refractive_index_at_long_wavelengths": 2.27, "electronic_permittivity": 5.17, "refractive_index_at_589_nm": 2.74, "refractive_index_at_589_nm_by_polarisation": {"nearly perpendicular to the ab plane": 2.15, "along b": 2.63, "at 4° from a": 3.44}, "birefringence_at_long_wavelengths": 0.384, "birefringence_at_589_nm": 1.291, "abbe_number": null, "onset_of_direct_absorption_at_1_per_μm_eV": 1.98, "onset_above_band_gap_eV": 0.19, "onset_of_direct_absorption_at_10_per_μm_eV": 2.08, "direct_absorption_at_589_nm_per_μm": 13, "efficiency_of_an_ideal_solar_cell_0.5_μm_thick_by_direct_absorption_percent": 21.3}, "structure": {"cell": {"a": 6.894, "b": 11.7, "c": 8.023, "beta": 105.61}, "sites": [["Rb", "4g", 0, 0.1655, 0], ["Mg", "2c", 0, 0, 0.5], ["Pu", "4h", 0, 0.3338, 0.5], ["S", "4i", 0.2658, 0, 0.3153], ["S", "8j", 0.2272, 0.1671, 0.685]], "relaxed_in": "r²SCAN+rVV10", "starting_structure": "a calculated one from the Alexandria database"}, "ground_state": {"method": "r²SCAN+rVV10", "program": "dft", "energy_above_hull_meV_per_atom": 43, "magnetic_order": "ferromagnetic", "kind_of_order_is_decided_in_this_method": false}, "notes_on_the_results": {"notes": ["Every transition is moved up by 1.21 eV, which makes the least direct gap 1.83 eV, as in HSE06. The band gap in HSE06 is 1.80 eV, and without phonons nothing is absorbed between the two.", "The transition across r²SCAN+rVV10's least direct gap, at Γ, is forbidden or nearly so: its Kane energy 2|p|²/m is under 0.01 eV. No transition at that point up to 3.0 eV higher has a mean Kane energy of 1 eV.", "Some polarisation reaches 1 per μm at 1.98 eV, and at 2.35 eV all of them do, a spread of 0.38 eV. The first polarisation lies nearly perpendicular to the bc plane and the last nearly perpendicular to the ab plane, 87° apart.", "Up to 9 eV, the mean ε₂, smoothed by 0.1 eV, has peaks of 2.6 at 2.2 eV, 2.2 at 2.9 eV, 5.1 at 5.2 eV and 4.0 at 6.4 eV.", "Light of 589 nm lies above the direct gap, so the index there is the real part of a complex one, which we haven't tested and which can change fast with the wavelength. The mean index doesn't rise from 656 nm to 486, where it is 2.58 and 2.35, so it has no Abbe number.", "The mean indices, the absorption, its onsets and the efficiency are from n and k averaged over the three principal polarisations, whose permittivities are the eigenvalues of the complex tensor. The electronic permittivity is the mean of those eigenvalues in the static limit, and so needn't be the mean index squared. At 589 nm the three polarisations have indices of 2.15, 2.63 and 3.44, and coefficients 4πk/λ of 0.69, 12 and 27 per μm. The onsets that are given for single polarisations are for linear ones, which needn't be these. Where the polarisations differ much, a real film or powder can be far from their mean, depending on its grains' size and orientation.", "Sunlight (AM1.5G) offers 19.7 mA/cm² above the band gap of 1.80 eV, of which a film 500 nm thick on a mirror, with no reflection at its front, absorbs 15.5. With only the radiative loss of a perfect absorber with that gap, a film's efficiency would be 21.3%. That is as uncertain as the absorption near the edge.", "The shift exceeds the gap that it corrects, so the strength of the absorption near the edge is uncertain. Where that absorption is strong, the index is uncertain too, even at long wavelengths. In a magnet one shift for all transitions is crude, and those within an ion's own shell, which colour many such crystals, are missing. With Pu, spin–orbit coupling could lower the edge by anything from almost nothing to about 1.2 eV, and no value from this spectrum is corrected for that. If p, d or f levels of Pu form a band edge, spin–orbit coupling mixes them, which can brighten a weak or forbidden transition, though not one that parity forbids, and can shrink the spread between polarisations. r²SCAN+rVV10 misplaces the f levels of Pu, so the transitions from or to them are unreliable.", "The remaining notes are on the crystal's structure and ground state.", "The ground state's moments on plutonium are the spins alone, without the orbital moments that spin–orbit coupling brings. The real moments on plutonium, and their order, may be quite different, or they may vanish.", "The magnetic order is undecided, since the lowest states are too close to rank with confidence."]}, "run_times": {"this_property": ["HSE06 single point with band energies, 2 runs (11 atoms, 3×3×3 k-mesh, bands at 7 k-points, spin-polarised): 6.1 to 25 min each on 16 vCPUs (Intel Xeon).", "PBEsol+U single point, 3 runs (11 atoms, 12 k-points, spin-polarised): 24 s to 2.5 min each on 4 vCPUs (Intel Xeon), summing to 3.9 min.", "PBEsol+U search for the lowest filling of the orbitals (11 atoms, 12 k-points, spin-polarised, light settings): 11 min on 4 vCPUs (Intel Xeon).", "r²SCAN+rVV10 single point with independent-particle optics, 2 runs (11 atoms, 144 k-points, spin-polarised): 82 s (1 k-point for the optics, 42 empty bands) and 12 min (80 empty bands, k·p interpolation between the k-points) on 16 vCPUs (Intel Xeon).", "Together these used 13 vCPU-hours."]}}